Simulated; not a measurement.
{"formula": "Cs3IO5", "space_group": "Cmcm", "property": "effective masses", "method": {"name": "r²SCAN without spin–orbit coupling or phonons, as the bare bands' conductivity masses, averaged over each edge's carriers at 300 K", "program": "The DFT code and BoltzTraP2 26.3.1", "known_error": "We have no test on bands as narrow as its holes', whose masses depend strongly on the functional, and whose real carriers often hop as small polarons, while in our tests the electrons' masses of 12 semiconductors were 8% off HSE06's."}, "notes": ["A carrier's mass is the harmonic mean over directions.", "The distance to the next band is the least at one k-point, among the states within 0.1 eV of the edge.", "A density-of-states mass gives the effective density of states at 300 K, and can lie under the conductivity mass where a band isn't parabolic.", "Values are capped at 50 mₑ. A heavier mass is only rough, and the interpolation's noise can make it far too light.", "The remaining notes are on the crystal's structure and ground state.", "The gap in r²SCAN is typically 20 to 30% too narrow, by our tests."], "caution": "Some of these results are doubtful; see the notes after them.", "values": {"electron_mass_mₑ": 0.66, "electron_masses_by_direction_mₑ": {"along a": 0.61, "along c": 0.65, "along b": 0.73}, "electron_density_of_states_mass_mₑ": 0.63, "effective_density_of_conduction_states_at_300_K_per_cm3": 1.3e+19, "conduction_bottom_at": "Γ", "distance_to_the_next_conduction_band_eV": 0.38, "hole_mass_mₑ": 23, "hole_masses_by_direction_mₑ": {"along c": 9.9, "along a": "over 50", "along b": "over 50"}, "hole_density_of_states_mass_mₑ": 18, "effective_density_of_valence_states_at_300_K_per_cm3": 1.9e+21, "valence_top_at": "Γ", "distance_to_the_next_valence_band_eV": 0.0}, "structure": {"cell": {"a": 9.696, "b": 8.817, "c": 9.321}, "sites": [["Cs", "4c", 0, 0.2008, 0.25], ["Cs", "8e", 0.2711, 0, 0], ["I", "4c", 0, 0.7415, 0.25], ["O", "4c", 0, 0.5339, 0.25], ["O", "8f", 0, 0.1685, 0.5722], ["O", "8g", 0.1921, 0.7481, 0.25]], "relaxed_in": "r²SCAN", "starting_structure": "a calculated one from the Materials Cloud three-dimensional crystals database, as copied in the data set Massive Atomic Diversity"}, "ground_state": {"method": "r²SCAN", "program": "dft", "energy_above_hull_meV_per_atom": 0, "magnetic_order": "none"}, "notes_on_the_results": {"notes": ["Holes, whose edge lies at Γ: 9.89 mₑ along c, 70 along a and 78 along b, with a harmonic mean of 23.4. Their density-of-states mass, with all bands and valleys, is 17.9 mₑ. At the edge's own wavevector, the next band lies 0.19 eV lower. Among the states within 0.1 eV of the edge, that vertical distance falls to zero.", "A check of the slopes at some points suggests that the interpolation makes the holes about 8% too light."]}, "run_times": {"this_property": ["r²SCAN single point with band energies, 5 runs (18 atoms, 32 k-points): from 8 s (bands at 32 k-points) to 32 s (bands at 320 k-points) on 16 vCPUs (AMD EPYC), summing to 99 s.", "r²SCAN single point with band energies (18 atoms, 32 k-points, bands at 1 k-point): 16 s on 4 vCPUs (AMD EPYC).", "BoltzTraP2, band interpolation and Boltzmann transport (18 atoms, 6 bands, 233 irreducible k-points): 4 s on 4 vCPUs (AMD EPYC).", "Together these used 28 vCPU-minutes."]}}